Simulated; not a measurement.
{"formula": "PbNp(PO4)2", "space_group": "R-3", "property": "magnetic ground state among collinear orders", "method": {"name": "r²SCAN+U (U = 1 eV on Np)", "program": "dft", "known_error": "Our tests don't give its error for the magnetic order of a compound of Np or Pu, and it can choose the wrong order, or give one to a crystal that really has none."}, "notes": ["The moments are spins alone, and a site's is that within a sphere whose radius is about 0.4 of its atom's shortest bond.", "The values with spin–orbit coupling rest on a further run, with no atom moved and the spins started along c. All the others leave it out. A small change in an actinide's spin doesn't show that the coupling matters little.", "The moments on neptunium are the spins alone, without the orbital moment, which opposes the spin and is usually as large or larger. The real moments on neptunium, and their order, may be quite different, or they may vanish."], "caution": "Some of these results are doubtful; see the notes after them.", "structure": {"cell": {"a": 4.968, "c": 22.278}, "sites": [["Pb", "3a", 0, 0, 0], ["Np", "3b", 0, 0, 0.5], ["P", "6c", 0, 0, 0.2528], ["O", "6c", 0, 0, 0.3206], ["O", "18f", -0.0082, 0.2879, 0.2282]], "relaxed_in": "r²SCAN+U (U = 1 eV on Np)", "starting_structure": "a calculated one from the Alexandria database"}, "values": {"magnetic_order": "ferromagnetic", "kind_of_order_is_decided_in_this_method": false, "net_moment_μB_per_formula_unit": 3.0, "magnetisation_T": 0.22, "site_moments_μB": {"Np": 2.65}, "with_spin_orbit": {"sizes_of_spin_moments_μB": {"Np": 2.52}, "net_spin_moment_μB_per_formula_unit": 2.88}, "without_it_on_the_same_k_points": {"sizes_of_spin_moments_μB": {"Np": 2.65}, "net_spin_moment_μB_per_formula_unit": 3.0}, "list_of_orders": [{"order": "parallel spins", "energy_meV_per_magnetic_atom": 0}, {"order": "spins opposed in none of the Np–Np pairs at 4.97 Å and all at 7.96 Å", "energy_meV_per_magnetic_atom": 0.0}, {"order": "spins opposed in 2/3 of the Np–Np pairs at 4.97 Å and 1/3 at 7.96 Å", "energy_meV_per_magnetic_atom": 0.3}, {"order": "spins opposed in 2/3 of the Np–Np pairs at 4.97 Å and 2/3 at 7.96 Å", "energy_meV_per_magnetic_atom": 0.3}]}, "ground_state": {"method": "r²SCAN+U", "program": "dft", "energy_above_hull_meV_per_atom": 18}, "notes_on_the_results": {"notes": ["By their coarse meshes of k-points, the list's energies can be several meV off.", "The lowest orders that were compared lie within 1 meV per magnetic atom of each other, so in this method the crystal would order only below about 10 K, if at all, unless other pairs of spins couple more strongly.", "The magnetic order is undecided, since the lowest states are too close to rank with confidence. One of them has opposed spins and no net moment, and the values are for another.", "This is the lowest state found from five collinear starts. The list's distances and energies, per Np, are from rougher runs with fewer k-points, on the structure relaxed from parallel spins. With the full k-points, and relaxed only where that promised a gain, the best other state lies within 0.1 meV per Np of it. The gap depends on the order: in r²SCAN+U and on the same k-points, another state, with opposed spins and no net moment, has a gap that is 0.07 eV wider. The list leaves out the state without moments, which lies at +2759.", "The electrons with a U may settle in several states, and this is the lowest that a search found in this cell. A run that starts from free atoms' orbitals, with high parallel spins, ends instead in a metal. That lies 70 meV per atom above the lowest state that a search of the orbitals finds, with both on a starting guess that a learned potential had relaxed and DFT hadn't."]}}